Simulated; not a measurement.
{"formula": "MgScCrS4", "space_group": "Imma", "property": "dielectric response", "method": {"name": "r²SCAN finite displacements for the vibrations and the Born charges, by forces and Berry phases, and PBEsol+U (U = 2.8 eV on Cr) perturbation theory for the electronic permittivity, at 0 K, in its magnetic order", "program": "dft", "known_error": "In our tests on magnetic insulators, nearly all with a U, PBEsol's electronic permittivity on its own structures was typically 17% above the measured one (17 crystals, whose mean errors ran from 5 to 40%), and in CrN, where it stood in as it does here, both permittivities were about 35% above those of one measured film."}, "notes": ["The indices and the reflectance, at normal incidence, hold well below the gap and above the vibrations, and the polarisability is by Clausius and Mossotti's relation. A single permittivity is a mean over directions, and the single index and the reflectance follow from the mean electronic permittivity. The principal indices are listed lowest first, and the birefringence is their spread.", "Tensors have x along a and y in the plane of a and b, and a Born tensor is that of the atom at its site's listed position, with a row for each direction of the field. An element's sites are numbered in the structure's order.", "The listed frequencies are harmonic, at Γ and transverse, with each degenerate set given once. Stability away from Γ wasn't calculated.", "The remaining notes are on the crystal's structure and ground state.", "r²SCAN can choose the wrong magnetic order, or give one to a crystal that really has none."], "caution": "Some of these results are doubtful; see the notes after them.", "values": {"static_permittivity": 12.8, "electronic_permittivity": 7.29, "ionic_permittivity": 5.53, "refractive_index": 2.7, "principal_refractive_indices": [2.665, 2.674, 2.759], "birefringence": 0.095, "reflectance_below_the_gap": 0.211, "electronic_polarisability_Å3_per_formula_unit": 22.9, "static_permittivity_tensor": [[12.4, 0, 0], [0, 13.4, 0], [0, 0, 12.6]], "electronic_permittivity_tensor": [[7.61, 0, 0], [0, 7.1, 0], [0, 0, 7.15]], "born_charges_e": [{"site": "Mg", "mean": 2.33, "tensor": [[2.11, 0, 0], [0, 2.55, 0], [0, 0, 2.33]]}, {"site": "Sc", "mean": 3.63, "tensor": [[2.88, 0, 0], [0, 4.44, 1.68], [0, 1.84, 3.58]]}, {"site": "Cr", "mean": 2.24, "tensor": [[3.17, 0, 0.74], [0, 1.39, 0], [0.71, 0, 2.18]]}, {"site": "S1", "mean": -1.95, "tensor": [[-2.09, 0, 0], [0, -2.01, -0.06], [0, -0.16, -1.75]]}, {"site": "S2", "mean": -2.15, "tensor": [[-1.99, 0, -0.13], [0, -2.18, 0], [-0.07, 0, -2.3]]}], "infrared_active_frequencies_cm-1": [109, 116, 118, 129, 146, 165, 258, 261, 267, 267, 271, 274, 284, 287, 314, 314, 351, 355, 376, 383], "permittivity_that_each_adds": [0.03, 0.01, 0.0, 0.32, 0.03, 0.31, 0.82, 0.61, 0.04, 0.95, 0.01, 0.83, 0.32, 0.09, 0.16, 0.04, 0.3, 0.21, 0.37, 0.06], "other_optical_frequencies_cm-1": [106, 168, 175, 186, 188, 216, 222, 223, 227, 233, 258, 277, 287, 288, 288, 351, 352, 375, 382], "highest_polar_longitudinal_frequency_cm-1": 413}, "structure": {"cell": {"a": 7.35, "b": 7.394, "c": 10.421}, "sites": [["Mg", "4e", 0, 0.25, 0.6237], ["Sc", "4a", 0, 0, 0], ["Cr", "4c", 0.25, 0.25, 0.25], ["S", "8h", 0, 0.0287, 0.247], ["S", "8i", 0.2386, 0.25, 0.0162]], "relaxed_in": "r²SCAN", "starting_structure": "a calculated one from the Materials Project"}, "ground_state": {"method": "r²SCAN", "program": "dft", "energy_above_hull_meV_per_atom": 27, "magnetic_order": "antiferromagnetic"}, "notes_on_the_results": {"notes": ["Those differ slightly, which adds to the error of any difference between the runs, and can by itself fail a check.", "Perturbation theory here doesn't take r²SCAN with spin, so the electronic permittivity is PBEsol+U's, on the same structure. HSE06 gave no electronic permittivity. The response to a field didn't converge with the k-points of our usual mesh, and no finer one was run. So PBEsol stood in for HSE06, with a U of 2.8 eV on Cr. In our tests PBEsol+U's value was 8 to 34% above HSE06's in seven magnets, and 81% in one with a narrow gap, so it doesn't compare well with another crystal's in HSE06.", "Of the 5.53 that the ions add to the mean permittivity, 0.95 comes from the vibration at 267 cm⁻¹ (kinetic energy 56% S, 28% Sc and 14% Cr), 0.83 from that at 274 cm⁻¹ (46% Cr and 44% S) and 0.82 from that at 258 cm⁻¹ (52% S and 43% Sc). The lowest vibration that adds 0.1 or more is at 129 cm⁻¹ (41% S, 26% Cr, 19% Mg and 14% Sc), and adds 0.32. The polar vibrations' mean frequency, weighted by what each adds and taken over inverse squares, is 243 cm⁻¹.", "The lowest optical vibration's kinetic energy is 51% Sc and 40% S, and the highest one's 65% S and 20% Sc.", "The structure's symmetry forbids piezoelectricity.", "For comparison, the crystal was relaxed again and calculated wholly in PBEsol, with a U of 2.8 eV on Cr. Its volume there is 1.6% smaller. Its gap on the k-mesh is then 1.30 eV. That gives a mean electronic permittivity of 7.31 and a static one of 13.1, with the lowest vibration at 94 cm⁻¹. That relaxation, and any run in PBEsol with phonons or Berry phases, count in this record's times, but not in its values.", "A separate calculation in HSE06, on the structure that is given, and free to go on to a finer k-mesh, gave a mean electronic permittivity of 5.93.", "The remaining notes are on the crystal's structure and ground state.", "Without a U, the gap in r²SCAN of a compound with moments on an open d shell can be several times too narrow."]}, "run_times": {"this_property": ["r²SCAN finite-difference Γ-point phonons with their ground state (28 atoms, 36 k-points, spin-polarised): 14 min on 16 vCPUs (AMD EPYC).", "r²SCAN single point with Berry-phase polarisation, 16 runs (28 atoms, 48 k-points, spin-polarised): 24 to 45 s each on 16 vCPUs (AMD EPYC), summing to 9.5 min.", "HSE06 single point (28 atoms, 8 k-points, spin-polarised): 56 s on 16 vCPUs (AMD EPYC).", "HSE06 DFPT permittivity and Born charges with their ground state (28 atoms, 8 k-points, spin-polarised): 38 min on 32 vCPUs (AMD EPYC).", "PBEsol+U single point, 2 runs (28 atoms, spin-polarised): 42 s (3×3×3 k-mesh) and 57 s (72 k-points) on 4 vCPUs (Intel Xeon).", "PBEsol+U single point (28 atoms, 72 k-points, spin-polarised): 19 s on 16 vCPUs (AMD EPYC).", "PBEsol+U single point with band energies, 6 runs (28 atoms, 72 k-points, spin-polarised): from 18 s (bands at 7 k-points) to 35 s (bands at 43 k-points) on 16 vCPUs (AMD EPYC), summing to 2.3 min.", "PBEsol+U DFPT permittivity and Born charges with their ground state (28 atoms, 8 k-points, spin-polarised): 2.3 min on 16 vCPUs (AMD EPYC).", "PBEsol+U DFPT permittivity and Born charges with their ground state (28 atoms, 36 k-points, further k-points of its own for the field's response, spin-polarised): 3.5 min on 16 vCPUs (AMD EPYC).", "PBEsol+U relaxation (28 atoms, 3×3×3 k-mesh, spin-polarised, 6 steps): 54 s on 4 vCPUs (AMD EPYC).", "PBEsol+U DFPT Γ-point phonons, permittivity and Born charges with their ground state (28 atoms, 36 k-points, further k-points of its own for the field's response, spin-polarised): 6.5 min on 16 vCPUs (AMD EPYC).", "Together these used 31 vCPU-hours."]}}